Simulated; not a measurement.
{"formula": "CsEuAsS3", "space_group": "P2_1/c", "property": "a calculation that gave no result", "of": {"calculation": "magnetocrystalline anisotropy", "settings": {"functional": "r2SCAN", "self-consistent": true}}, "method": {"name": "magnetocrystalline anisotropy, for the crystal as relaxed in r²SCAN+rVV10", "program": "dft"}, "notes": ["The remaining notes are on the crystal's structure and ground state.", "r²SCAN can make the volume of a compound of divalent Eu 5% too small.", "r²SCAN puts europium's filled 4f states too high, so the real gap may be much wider than r²SCAN's.", "r²SCAN+rVV10 can choose the wrong magnetic order, or give one to a crystal that really has none."], "caution": "The crystal's structure or ground state is in some doubt; see the notes after the results.", "structure": {"cell": {"a": 9.391, "b": 8.35, "c": 8.78, "beta": 104.39}, "sites": [["Cs", "4e", 0.0907, 0.0735, 0.2234], ["Eu", "4e", 0.4388, 0.7199, 0.464], ["As", "4e", 0.2868, 0.0481, 0.6508], ["S", "4e", 0.1819, 0.6893, 0.0771], ["S", "4e", 0.2657, 0.0805, 0.898], ["S", "4e", 0.4697, 0.0219, 0.2845]], "relaxed_in": "r²SCAN+rVV10", "starting_structure": "a measured one from the Crystallography Open Database"}, "ground_state": {"method": "r²SCAN+rVV10", "program": "dft", "energy_above_hull_meV_per_atom": 12, "magnetic_order": "ferromagnetic", "kind_of_order_is_decided_in_this_method": false}, "notes_on_the_results": {"notes": ["The anisotropy is not settled, since the spins' response to spin–orbit coupling comes out unstable. An unstable response may be the method's fault, or the calculated collinear order may be no minimum.", "The remaining notes are on the crystal's structure and ground state.", "The magnetic order is undecided, since the lowest states are too close to rank with confidence."]}, "run_times": {"this_calculation": ["r²SCAN single point with force-theorem magnetic anisotropy, stopped by an error, 3 runs (24 atoms, 24 k-points, spin-polarised): 1.9 to 2.9 min each on 16 vCPUs (AMD EPYC), summing to 7.2 min."]}}